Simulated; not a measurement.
{"formula": "Mo2Ru3Ga", "space_group": "P4/mmm", "property": "optical response and colour of a metal", "method": {"name": "r²SCAN", "program": "dft", "known_error": "In our tests on 21 metals, its reflectance near 633 nm missed the measured one by 4 percentage points in the median, but by 19 to 28 in copper, TiN and AuAl₂, and in an earlier test by 38 in VN."}, "notes": ["The spectrum is that of independent particles, without local fields or spin–orbit coupling. The free electrons' damping isn't calculated, but taken as 0.1 eV. The transitions between bands are smeared by 0.1 eV, and their lifetimes, which would smooth peaks and dips, are left out.", "A reflectance is a flat surface's at normal incidence, and the colour is that of its mirror reflection in daylight. They and ε are means over polarisations. The film is free-standing and has that mean ε, and the sunlight is AM1.5G. The sphere is far smaller than the wavelength, and a value for a range is a mean over photon energy.", "The lowest plasmon is taken as the first energy at which ε₁ rises through zero with an ε₂ under 2, or under 5 if that zero is sharp."], "values": {"unscreened_plasma_energy_of_free_electrons_eV": 6.6, "least_unscreened_plasma_energy_over_polarisations_eV": 4.65, "polarisation_of_plasmon_and_onset": "across c", "lowest_plasmon_eV": null, "interband_onset_eV": null, "reflectance_percent": {"450 nm": 60, "550 nm": 63, "633 nm": 64, "650 nm": 63}, "permittivity_at_633_nm": {"ε1": 1.6, "ε2": 40}, "interband_ε2": {"0.5 eV": 42, "0.75 eV": 31, "1 eV": 35, "1.25 eV": 34, "1.5 eV": 35, "2 eV": 39, "3 eV": 26, "5 eV": 11}, "colour_CIELAB": {"L*": 83, "a*": 0, "b*": 2, "C*": 2}, "sunlight_absorbed_by_an_opaque_piece_percent": 35, "daylight_through_a_10_nm_film_percent": 11, "width_of_hyperbolic_range_eV": 0.0, "absorption_of_a_small_sphere_in_water_um2_per_um3": {"400 to 700 nm": 8.4, "700 to 1350 nm": 3.7}, "mean_interband_ε2_from_800_to_2500_nm": 34}, "structure": {"cell": {"a": 2.887, "c": 10.241}, "sites": [["Mo", "2g", 0, 0, 0.1771], ["Ru", "1c", 0.5, 0.5, 0], ["Ru", "2h", 0.5, 0.5, 0.3439], ["Ga", "1b", 0, 0, 0.5]], "relaxed_in": "r²SCAN", "starting_structure": "a calculated one from the Alexandria database"}, "ground_state": {"method": "r²SCAN", "program": "dft", "energy_above_hull_meV_per_atom": 85, "magnetic_order": "none"}, "notes_on_the_results": {"notes": ["The free electrons' plasma energy is 6.60 eV (7.4 across c and 4.6 along c). The plasmon is given for light polarised across c, where the crystal conducts best. That polarisation's ε₁ first rises through zero at 1.26 eV, but with an ε₂ of 32 that is too damped to count as a plasmon. That polarisation has no plasmon up to 24 eV.", "Up to 8 eV, the mean ε₂ of the transitions between bands has a local peak of 40 at 1.9 eV. For light polarised across c, the ε₂ of the transitions between bands is already over 1 at 0.3 eV, the lowest energy that is looked at, so no onset is given.", "The absorption of a small sphere of it in water has no strong, clear peak between 0.5 and 5 eV, but rises to 39 μm² per μm³ by 5 eV. The sphere's plasmon needs ε₁ near −3.5 and a small ε₂.", "From 0.60 eV to 1.26 eV, ε₁ is negative for one polarisation and positive for another, and that is the widest of several such stretches. But to count as hyperbolic it has to be larger in size than ε₂ in both, and no such range is 0.05 eV wide. Within that stretch it comes nearest at 0.92 eV, where ε is −29 + 28i across c and 15 + 58i along c."]}, "run_times": {"this_property": ["r²SCAN single point with independent-particle optics (6 atoms, 726 k-points, 363-point k-mesh for the optics, 99 bands, k·p interpolation between the k-points): 91 s on 4 vCPUs (Intel Xeon)."]}}